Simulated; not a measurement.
{"formula": "Na2LiRhH6", "space_group": "P-3m1", "property": "orbital make-up of the electronic states", "method": {"name": "r²SCAN, with Löwdin's projections of the states", "program": "our DFT code", "known_error": "In our tests on 61 crystals, our DFT code and VASP agreed within 0.05 eV on a centre and 1 point on a share nine times in ten, but another choice of orbitals often changes a share by 10 to 60% of itself, and typically moves a centre by 0.1 eV, or by 0.3 for an early metal's d and 0.7 for a metal's p."}, "notes": ["Our DFT code projects the states on free atoms' orbitals, made orthogonal by Löwdin's method, and our own script averages over energy, so counts and shares are approximate.", "A shell's centre is the mean energy of the middle 80% of its filled states, over all its element's atoms, and its marks are the means around their 10% and 90% points. Its count includes its share of the bonds, so a formally empty shell has one too.", "Energies are from the valence-band top, and states are counted down to −12 eV. A shell may have gaps between its marks, so its centre is a mean and needn't be a level. Weight in a distant band can pull a mark far out, and the centre too.", "The shares of the highest filled and the lowest empty state are means over any states that are degenerate with them. Those within 0.3 eV can differ, since a flatter band nearby can outweigh that state.", "The rest of the states lies in shells that aren't named, such as most elements' outer s, or in no orbital, as between the atoms. Most metals' empty p shells aren't projected on, so their neighbours' counts and shares take in part of that weight.", "The remaining notes are on the crystal's structure and ground state.", "The gap in r²SCAN is typically 20 to 30% too narrow, by our tests."], "values": {"filled_shells": {"Rh 4d": {"electrons_per_atom": 8.4, "centre_eV": -1.06, "lower_mark_eV": -3.6, "upper_mark_eV": -0.1}, "H 1s": {"electrons_per_atom": 1.3, "centre_eV": -1.91, "lower_mark_eV": -4.3, "upper_mark_eV": -0.4}}, "shares_within_0.3_eV_of_the_valence_band_top_percent": {"Rh 4d": 85, "H 1s": 13, "the rest": 2}, "shares_within_0.3_eV_of_the_conduction_band_bottom_percent": {"H 1s": 37, "Rh 4d": 28, "the rest": 34}, "shares_of_the_highest_filled_state_percent": {"H 1s": 97, "the rest": 3}, "shares_of_the_lowest_empty_state_percent": {"H 1s": 36, "Rh 4d": 30, "the rest": 34}}, "structure": {"cell": {"a": 5.183, "c": 4.957}, "sites": [["Na", "2d", "1/3", "2/3", 0.354], ["Li", "1a", 0, 0, 0], ["Rh", "1b", 0, 0, 0.5], ["H", "6i", 0.1488, 0.8512, 0.6987]], "relaxed_in": "r²SCAN", "starting_structure": "a calculated one, made by putting other elements into a structure from the Materials Project or the Crystallography Open Database and relaxing it with the learned potential PET-OMat"}, "ground_state": {"method": "r²SCAN", "program": "our DFT code", "energy_above_hull_meV_per_atom": 0, "magnetic_order": "none"}, "run_times": {"this_property": ["Our DFT code, r²SCAN single point with density of states (10 atoms, 180 k-points, 1,859-point k-mesh for the density of states): 8 s on 16 vCPUs (Intel Xeon)."]}}